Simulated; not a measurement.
{"formula": "CaBi2PdO6", "space_group": "R3", "property": "Seebeck coefficient against doping and temperature", "of": {"carriers": "holes"}, "method": {"name": "Boltzmann equation at a constant relaxation time, on HSE06's bands with spin–orbit coupling, as our own script fitted them to its levels and r²SCAN's", "program": "The DFT code and BoltzTraP2 26.3.1", "known_error": "In our only tests with gaps over 1 eV in r²SCAN, on three oxides and TiCoSb, whose gaps reach 2.2 eV, it fell short of all 14 measured coefficients, typically by a third."}, "notes": ["BoltzTraP2 interpolated the bands from 163 k-points that symmetry leaves distinct, and misses further points near the edges by about 1 meV.", "Each mass is that of one parabolic band with as many holes and the same conductivity or Seebeck coefficient.", "The values without an axis are for grains of all orientations side by side.", "While one sign of carrier conducts, the coefficient depends on how the relaxation time changes with energy, and not on its length. The second set of values has scattering in proportion to the density of states, which in doped crystals missed measurements by more, nearly always falling short, and sometimes had the wrong sign.", "Doping only moves the Fermi level in the static crystal's bands, which is crude at 10²¹ per cm³. Phonon drag and polarons are left out, and whether the crystal can be so doped or so heated isn't calculated.", "The remaining notes are on the crystal's structure and ground state.", "In our tests on compounds of Rh, Ir, Pd, Pt or Au with oxygen or a halogen, the gap in r²SCAN was typically 30 to 50% narrower than HSE06's, which may itself be too wide."], "caution": "Some of these results are doubtful; see the notes after them.", "values": {"net_doping_per_cm3": [1e+18, 1e+19, 1e+20, 1e+21], "seebeck_coefficient_microvolt_per_K": {"300 K": [614, 416, 227, 92], "600 K": [727, 529, 334, 158], "900 K": [789, 590, 393, 205]}, "seebeck_coefficient_with_scattering_by_density_of_states_microvolt_per_K": {"300 K": [545, 348, 160, 13], "600 K": [644, 446, 250, 73], "900 K": [709, 511, 314, 128]}, "seebeck_coefficient_by_axis_microvolt_per_K": {"a": {"300 K": [614, 417, 228, 93], "600 K": [730, 532, 337, 163], "900 K": [794, 596, 399, 211]}, "c": {"300 K": [613, 416, 226, 91], "600 K": [724, 526, 330, 154], "900 K": [783, 584, 387, 198]}}, "conductivity_over_relaxation_time_1e18_per_ohm_m_s": {"300 K": [0.01, 0.1, 1.0, 7.6], "600 K": [0.0071, 0.071, 0.7, 5.7], "900 K": [0.005, 0.05, 0.49, 4.3]}, "conductivity_over_relaxation_time_by_axis_1e18_per_ohm_m_s": {"a": {"300 K": [0.0078, 0.077, 0.75, 5.7], "600 K": [0.0054, 0.054, 0.52, 4.3], "900 K": [0.0038, 0.038, 0.38, 3.4]}, "c": {"300 K": [0.016, 0.16, 1.5, 11], "600 K": [0.011, 0.11, 1.0, 8.4], "900 K": [0.0073, 0.073, 0.72, 6.3]}}, "fermi_level_below_the_valence_band_top_eV": {"300 K": [-0.12, -0.06, 0.01, 0.11], "600 K": [-0.31, -0.19, -0.07, 0.07], "900 K": [-0.54, -0.36, -0.18, 0.01]}, "conductivity_mass_in_electron_masses": {"300 K": [2.7, 2.7, 2.8, 3.7], "600 K": [3.9, 4.0, 4.1, 4.9], "900 K": [5.6, 5.6, 5.7, 6.5]}, "seebeck_mass_in_electron_masses": {"300 K": [2.5, 2.5, 2.6, 3.3], "600 K": [3.1, 3.1, 3.1, 3.3], "900 K": [3.3, 3.3, 3.3, 3.3]}, "highest_power_factor_over_relaxation_time_1e10_W_per_m_K2_s": {"300 K": 6.5, "600 K": 14, "900 K": 18}, "doping_at_that_power_factor_per_cm3": {"300 K": 6e+20, "600 K": 9e+20, "900 K": 1e+21}, "seebeck_coefficient_at_that_power_factor_microvolt_per_K": {"300 K": 111, "600 K": 164, "900 K": 205}, "gap_of_these_bands_eV": 2.23}, "structure": {"cell": {"a": 5.8, "c": 14.47}, "sites": [["Ca", "3a", 0, 0, 0], ["Bi", "3a", 0, 0, 0.2189], ["Bi", "3a", 0, 0, 0.7254], ["Pd", "3a", 0, 0, 0.5151], ["O", "9b", 0.0062, 0.4121, 0.7779], ["O", "9b", 0.0457, 0.7636, 0.602]], "relaxed_in": "r²SCAN", "starting_structure": "a calculated one from the Alexandria database"}, "ground_state": {"method": "r²SCAN", "program": "dft", "energy_above_hull_meV_per_atom": 58, "magnetic_order": "none"}, "notes_on_the_results": {"notes": ["The bands are r²SCAN's, corrected by a fit to HSE06's own levels at 48 k-points. Near the edges the fit misses a point that is left out of it by about 4 meV, on average.", "The bands have a gap of 2.23 eV, against a gap of 1.31 eV in r²SCAN with spin–orbit coupling.", "Within 0.3 eV of their top, the valence bands have maxima at the zone-boundary point k = (0, 0, 1.5) (one valley). Here k is in the reciprocal axes of the conventional cell. Valleys with a barrier of under 15 meV between them count as one.", "The highest power factor is sought among the dopings of 10¹⁷ to 10²¹ per cm³ that give the coefficient the carriers' own sign, and leave the Fermi level within 0.5 eV of the gap. At 900 K it is still rising at one of those limits."]}, "run_times": {"this_property": ["r²SCAN+SOC single point with band energies, 2 runs (10 atoms, 4×4×4 k-mesh): 15 s (bands at 56 k-points) and 57 s (bands at 140 k-points) on 16 vCPUs (Intel Xeon).", "r²SCAN+SOC single point with band energies, 3 runs (10 atoms, 4×4×4 k-mesh): from 20 s (bands at 4 k-points) to 25 s (bands at 6 k-points) on 4 vCPUs (Intel Xeon), summing to 66 s.", "Gaussian-process model of a hybrid's correction to the bands, 3 runs: 2 s each on 4 vCPUs (AMD EPYC), summing to 6 s.", "HSE06+SOC single point with band energies, 2 runs (10 atoms, 3×3×3 k-mesh, light settings): 3.4 min (bands at 19 k-points) and 4.7 min (bands at 23 k-points) on 16 vCPUs (Intel Xeon).", "BoltzTraP2, band interpolation and Boltzmann transport (10 atoms, 8 bands, 163 irreducible k-points): 9 s on 4 vCPUs (AMD EPYC).", "BoltzTraP2, band interpolation and search for valleys (10 atoms, 8 bands, 163 irreducible k-points): 4 s on 4 vCPUs (AMD EPYC).", "Together these used 2.6 vCPU-hours."]}}